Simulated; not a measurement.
{"formula": "FeP5O15", "space_group": "P2_1/m", "property": "a calculation that gave no result", "of": {"calculation": "the phonons' Boltzmann equation", "settings": {"functional": "r2SCAN+U", "temperature": 300, "grain": 100}}, "method": {"name": "the phonons' Boltzmann equation, for the crystal as relaxed in r²SCAN+U+rVV10 (U = 2.5 eV on Fe)", "program": "dft"}, "notes": ["The remaining notes are on the crystal's structure and ground state.", "In our tests on oxides, the gap in r²SCAN with a U missed measured ones by 0.5 eV on average, and was about as often too wide as too narrow.", "r²SCAN+U+rVV10 can choose the wrong magnetic order, or give one to a crystal that really has none."], "structure": {"cell": {"a": 5.062, "b": 13.595, "c": 8.843, "beta": 105.73}, "sites": [["Fe", "2a", 0, 0, 0], ["P", "2e", 0.453, 0.25, 0.5104], ["P", "4f", 0.418, 0.0741, 0.3241], ["P", "4f", 0.4747, 0.6408, 0.97], ["O", "2e", 0.4149, 0.25, 0.6729], ["O", "2e", 0.4184, 0.25, -0.0033], ["O", "2e", 0.7574, 0.25, 0.5315], ["O", "4f", 0.1808, 0.018, 0.2273], ["O", "4f", 0.2018, 0.6284, 1.0006], ["O", "4f", 0.2972, 0.075, 0.9454], ["O", "4f", 0.2982, 0.1613, 0.407], ["O", "4f", 0.3488, 0.5213, 0.5602], ["O", "4f", 0.429, 0.6332, 0.7833]], "relaxed_in": "r²SCAN+U+rVV10 (U = 2.5 eV on Fe)", "starting_structure": "a calculated one from the Alexandria database"}, "ground_state": {"method": "r²SCAN+U+rVV10", "program": "dft", "energy_above_hull_meV_per_atom": 126, "magnetic_order": "ferromagnetic"}, "notes_on_the_results": {"notes": ["The conductivity isn't settled, since in 2 of the first 2 pairs of displaced supercells the electrons settled with other magnetic moments than the crystal's at rest."]}, "run_times": {"this_calculation": ["Drawing of randomly displaced supercells: 6 s on 4 vCPUs (Intel Xeon).", "r²SCAN+U+rVV10 single point, 4 runs (spin-polarised): from 86 s to 2.2 min (both of those: 210 atoms, 4 k-points) on 16 vCPUs, summing to 6.6 min.", "Together these used 1.8 vCPU-hours."]}}